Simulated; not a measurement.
{"what": "Modifying a surface, as before an etch: added Cl, on bare Ta(110)", "coverage": "18 Cl atoms in the cell, which is 19.6 per nm², or 3/2 for each (1×1) cell of the unreconstructed face", "series": "The coverage changes, through 1, 3, 4, 6, 9, 12 and 18 in the cell.", "method": "Plane-wave PAW DFT in our DFT code, with a smooth cutoff centred on 570 eV, a shifted 3×4 mesh, a dipole correction, and Gaussian smearing of 0.2 eV, extrapolated to zero. Slabs and gases were relaxed in r²SCAN+rVV10. RPBE and rev-vdW-DF2 are single points on the r²SCAN+rVV10 structures and lattice, and of those only rev-vdW-DF2 has dispersion. The cell keeps the untreated lattice, so a modified layer can be strained. Energies have no zero-point, thermal or spin–orbit terms, and none is a barrier. Each slab's energy had a search for lower electronic states, spin-polarised ones included. Each gas is the lowest of a few shapes, in each functional's own lowest spin, which needn't be the measured ground state.", "starting_surface": "Ta₆₀, over 92.0 Å². The slab was cut from the bulk crystal, with 5 atomic layers. The lowest 2 are held at the bulk's places.", "search": "Basin hopping with short anneals, on the learned potentials PET-MAD-XS and PET-MAD-S (1.6), which have no spin, tried 22,893 structures, with the added atoms on the surface, in its bonds and beneath it. From the lowest, 200 more were tried on another learned potential. In at least one round the lowest there didn't count, as part of its layer had come off or stood too high. The surface's own atoms could move, but none was added or lost. A structure didn't count if a molecule had come off, if two like added atoms had bonded, if one lay among the held atoms, or if it stood over 6 Å above the starting top. As that limit had refused lower structures here, a last search of 3,876 more, and then on the other potential, allowed 9 Å. DFT calculated 22 of them and relaxed 15, with PET-MAD-S choosing the optimiser's steps. DFT ranked them without spin, apart from the few that had a search for lower states, and then tried 14 of the others again with spin. The lowest in this cell needn't be the real surface's form, nor one that it can reach.", "known_errors": "This kind's check against measurements passed for structures, and missed for energies and levels. In r²SCAN+rVV10, 25 bond lengths of adatoms on metals, Si and Ge were off by a mean 1.3% (0.03 Å), and the commonest site was right in all 30 layers, though for I on Ni(100) the lowest structure was a rebuilt one, and not the measured overlayer. It overbound H, O, Cl and I on metals by a mean 12% of the bond to the free atom (0.41 eV in 14 cases, against a mark of 8%), and by 28% in the four with a halogen. On those 14, rev-vdW-DF2 erred by 12% and RPBE by 5%. They take the lowest calculated coverage, which can be below the measured one. In r²SCAN+rVV10, eight changes of a work function, ionisation energy or electron affinity were off by a mean 38% (0.51 eV, against a mark of 25%), and 11 of 12 measured signs were right. The largest error was 87% (2.6 eV), for O on diamond, where the search found a rebuilt layer that the real surface needn't have. Against nine measured enthalpies of reactions among main-group gases, the bare electronic energies were off by a mean 2% (0.16 eV) in r²SCAN+rVV10, 8% in RPBE, 5% in rev-vdW-DF2 and 2% in HSE06. Against four of tungsten's fluorides, which also lack spin–orbit coupling, r²SCAN+rVV10 overbound by a mean 7% (0.9 eV). Removal energies haven't been checked against measurements, and aren't etch rates. They can jump by several eV between coverages, with how well the hole heals. Of about 1,600 whose remaining atoms another calculation also reached, a fifth were over 10% lower with the rest in its lowest known form. RPBE's removal energies can be far below the others'. In one test each on Si, TiN and HfO₂, relaxing the slabs in RPBE at its own volume raised them by 1, 5 and 19% (up to 0.65 eV), which closed under a fifth of that difference. A second search, twice as hard and from another seed, ended over 0.05 eV a cell above or below the first in 3 of 78 plain overlayers, and in 33 of 76 rebuilt layers. Those 33 differed by a median 3% of the mean reaction energy (0.04 eV), and four by over 10%. On the same structures and one k-point, VASP differed from our DFT code by a mean 0.7% in both 173 reaction energies (0.01 eV) and 100 removal energies (0.03 eV). Lower structures can still have been missed. A rebuilt layer's shift of levels depends on the structure that its search ended in, which all the methods share. In 76 such layers a second search moved it by a mean 22% (0.24 eV) in r²SCAN+rVV10, and by up to 2 eV, with a change of sign. It moved 78 plain overlayers' shifts by a mean 4%, and seven of those by 0.05 to 0.5 eV.", "doubts": ["Some of these results are doubtful; see the notes after them."], "lowest_structure_in_r²SCAN+rVV10": "Back bonds broken in the cell: 12. Added atoms that lie beneath a neighbour: 4. Atoms other than H, N, O, S and halogens that lie over 1.2 Å from the starting places that they best match: 2 Ta (up to 6.8 Å; 2 lifted by over 1.5 Å, and at most 6.1). New bonds among the surface's own atoms: 1 Ta–Ta.", "reaction_energies_eV (negative is downhill)": [{"reaction": "1/2 Cl₂(g) → Cl(surface)", "mean_from_the_starting_surface": {"r²SCAN+rVV10": -2.57, "RPBE": -1.93, "rev-vdW-DF2": -2.32}, "methods_on_its_sign": "they agree", "mean_from_12_to_18_in_the_cell": {"r²SCAN+rVV10": -1.87, "RPBE": -1.82, "rev-vdW-DF2": -1.76}}, {"reaction": "Cl(g) → Cl(surface)", "mean_from_the_starting_surface": {"r²SCAN+rVV10": -3.88, "RPBE": -3.22, "rev-vdW-DF2": -3.74}, "methods_on_its_sign": "they agree"}, {"reaction": "HCl(g) → Cl(surface) + 1/2 H₂(g)", "mean_from_the_starting_surface": {"r²SCAN+rVV10": -1.61, "RPBE": -1.02, "rev-vdW-DF2": -1.46}, "methods_on_its_sign": "they agree"}], "taking_off_an_atom": {"about": "The energy to take one atom of the surface into the gas, alone or with ligands from within 5 Å. PET-MAD-S ranked up to 12 unlike atoms that have enough within that reach, mostly with only their own and the nearest others, and DFT relaxed what the easiest of those left behind. That had no further search, so each value is an upper bound on its reaction's energy in this cell. A lone atom was taken from a modified site. Bonds and moves are net changes, since a like atom can drop into the hole. Only these products were tried.", "from_this_surface": [{"leaves_as": "TaCl₅(g)", "its_unpaired_electrons_in_r²SCAN+rVV10": 0, "energy_eV": {"r²SCAN+rVV10": 1.97, "RPBE": 0.53, "rev-vdW-DF2": 1.76}, "methods_on_the_sign": "they agree", "bonds_cut": {"Ta–Cl": 3, "Ta–Ta": 1}, "net_bonds_gained_by_the_rest": {"Ta–Cl": 1}, "its_ligands": "It had 5 of its 5 ligands already.", "atoms_tried": 2, "largest_move_of_the_rest_Å": 2.06}], "from_the_starting_surface": [{"leaves_as": "Ta(g)", "its_unpaired_electrons_in_r²SCAN+rVV10": 3, "energy_eV": {"r²SCAN+rVV10": 9.87, "RPBE": 8.85, "rev-vdW-DF2": 9.7}, "methods_on_the_sign": "they agree", "bonds_cut": {"Ta–Ta": 6}, "atoms_tried": 2, "largest_move_of_the_rest_Å": 0.15}], "gave_no_value": ["TaCl₃"]}, "the_modified_layer": {"about": "All in r²SCAN+rVV10, as means over each group. For the surface's own atoms, two numbers are the values before and after the modification. Bonds are judged by distance. A back bond joins two of the starting surface's atoms, other than H and terminal groups, and counts as broken once it's 25% longer or another atom has gone into it. ICOHP (more negative for a stronger covalent bond, and not a bond energy) and the bond order ICOBI come from our DFT code's own, still provisional projection, and compare only between bonds of the same elements. Bader's charges are left out where their basins are in doubt. Löwdin's depend on the projection, and show only trends.", "added_atoms": [{"atoms": "7 Cl, bonded to 3 Ta", "height_over_those_Å": 1.74, "Bader_charge_e": -0.65, "Löwdin_charge_e": -0.12, "Cl–Ta": {"length_Å": 2.529, "range_Å": [2.43, 2.66], "ICOHP_eV": -2.64, "ICOBI": 0.36}}, {"atoms": "4 Cl, bonded to 1 Ta", "height_over_those_Å": 0.67, "Bader_charge_e": -0.54, "Löwdin_charge_e": -0.23, "Cl–Ta": {"length_Å": 2.295, "ICOHP_eV": -5.54, "ICOBI": 1.01}}, {"atoms": "3 Cl, bonded to 2 Ta", "height_over_those_Å": 1.82, "Bader_charge_e": -0.6, "Löwdin_charge_e": -0.19, "Cl–Ta": {"length_Å": 2.496, "range_Å": [2.37, 2.63], "ICOHP_eV": -3.16, "ICOBI": 0.47}}, {"atoms": "2 Cl, bonded to 2 Ta, with at least one of those over 0.6 Å above it", "height_over_those_Å": -1.08, "Bader_charge_e": -0.61, "Löwdin_charge_e": -0.24, "Cl–Ta": {"length_Å": 2.509, "range_Å": [2.45, 2.57], "ICOHP_eV": -3.08, "ICOBI": 0.48}}, {"atoms": "1 Cl, bonded to 3 Ta, with at least one of those over 0.6 Å above it", "height_over_those_Å": 0.4, "Bader_charge_e": -0.68, "Löwdin_charge_e": -0.29, "Cl–Ta": {"length_Å": 2.687, "range_Å": [2.58, 2.74], "ICOHP_eV": -2.1, "ICOBI": 0.3}}, {"atoms": "1 Cl, bonded to 1 Ta, with at least one of those over 0.6 Å above it", "height_over_those_Å": -0.95, "Bader_charge_e": -0.57, "Löwdin_charge_e": -0.28, "Cl–Ta": {"length_Å": 2.324, "ICOHP_eV": -5.16, "ICOBI": 0.92}}], "lowest_and_highest_added_atom_over_the_starting_top_Å": [0.54, 7.88], "mean_distance_to_the_nearest_like_added_atom_Å": {"Cl": 3.14}, "the_surface's_atoms": [{"atoms": "1 Ta, bonded to 1 Cl of the added atoms", "rise_Å": 0.14, "Bader_charge_e": [0.11, 0.23], "change_of_Löwdin_charge_e": 0.08, "back_bonds_an_atom": {"before": 8.0, "kept": 6.0, "broken": 2.0, "new": {"Ta": 2.0}}, "kept_back_bonds": {"to": "Ta", "length_Å": [2.853, 2.906], "ICOHP_eV": [-2.02, -1.97], "ICOBI": [0.406, 0.434]}}, {"atoms": "4 Ta, bonded to 2 Cl of the added atoms", "rise_Å": -0.02, "Bader_charge_e": [-0.12, 0.45], "change_of_Löwdin_charge_e": 0.25, "back_bonds_an_atom": {"before": 6.0, "kept": 5.2, "broken": 0.8, "new": {"Ta": 0.5}}, "kept_back_bonds": {"to": "Ta", "length_Å": [2.821, 2.84], "ICOHP_eV": [-2.38, -2.21], "ICOBI": [0.576, 0.534]}}, {"atoms": "6 Ta, bonded to 3 Cl of the added atoms", "rise_Å": 0.06, "Bader_charge_e": [-0.12, 0.58], "change_of_Löwdin_charge_e": 0.28, "back_bonds_an_atom": {"before": 6.0, "kept": 5.2, "broken": 0.8, "new": {"Ta": 0.7}}, "kept_back_bonds": {"to": "Ta", "length_Å": [2.821, 2.883], "ICOHP_eV": [-2.38, -2.06], "ICOBI": [0.576, 0.504]}}, {"atoms": "2 lifted Ta, bonded to 6 Cl of the added atoms", "rise_Å": 5.42, "Bader_charge_e": [-0.12, 2.21], "change_of_Löwdin_charge_e": 0.97, "back_bonds_an_atom": {"before": 6.0, "kept": 0.0, "broken": 6.0, "new": {"Ta": 1.0}}}], "broken_back_bonds_in_the_cell": 12}, "levels_eV": {"work_function_before_and_after": {"r²SCAN+rVV10": [4.94, 5.55], "RPBE": [4.63, 5.32], "rev-vdW-DF2": [4.93, 5.58]}, "its_change": {"r²SCAN+rVV10": 0.61, "RPBE": 0.69, "rev-vdW-DF2": 0.64}}, "other_structures": {"others_that_r²SCAN+rVV10_relaxed_to_within_0.01_to_0.2_eV_a_cell": 0, "some_with_other_sites_or_bonds (which needn't be the next lowest)": [{"r²SCAN+rVV10_energy_above_this_one_eV_a_cell": 4.43, "added_atoms": "6 Cl bonded to 1 Ta; 2 Cl bonded to 1 Ta, with at least one of those over 0.6 Å above it; 2 Cl bonded to 2 Ta; 2 Cl bonded to 2 Ta, with at least one of those over 0.6 Å above it; 2 Cl bonded to 3 Ta; 2 Cl bonded to 3 Ta, with at least one of those over 0.6 Å above it; 2 Cl bonded to 5 Ta. Broken bonds of the surface's own: 12."}, {"r²SCAN+rVV10_energy_above_this_one_eV_a_cell": 4.43, "added_atoms": "6 Cl bonded to 1 Ta; 4 Cl bonded to 3 Ta; 4 Cl bonded to 3 Ta, with at least one of those over 0.6 Å above it; 2 Cl bonded to 2 Ta, with at least one of those over 0.6 Å above it; 2 Cl bonded to 5 Ta, with at least one of those over 0.6 Å above it. Broken bonds of the surface's own: 12."}, {"r²SCAN+rVV10_energy_above_this_one_eV_a_cell": 4.71, "added_atoms": "6 Cl bonded to 2 Ta; 6 Cl bonded to 3 Ta; 2 Cl bonded to 1 Ta; 2 Cl bonded to 3 Ta, with at least one of those over 0.6 Å above it; 2 Cl bonded to 4 Ta, with at least one of those over 0.6 Å above it. Broken bonds of the surface's own: 22. New ones: 14."}]}, "structure": {"about": "Relaxed in r²SCAN+rVV10, in Cartesian Å, and without its 36 deepest atoms.", "cell": [[10.924, 0.0, 0.0], [-3.972, 8.427, 0.0], [0.0, 0.0, 29.0]], "added": ["Cl 1.18 5.12 19.08", "Cl 1.38 1.94 18.29", "Cl 4.28 3.64 18.20", "Cl 2.75 6.19 16.36", "Cl 9.99 1.01 16.10", "Cl 0.09 4.13 15.99", "Cl -1.50 8.42 15.78", "Cl 3.11 3.16 15.09", "Cl 6.86 7.09 13.30", "Cl 0.73 1.76 13.23", "Cl 9.12 3.75 13.18", "Cl 8.51 0.77 13.12", "Cl 4.13 5.97 13.11", "Cl 1.26 4.87 13.05", "Cl 1.65 8.05 12.99", "Cl 5.87 3.08 12.95", "Cl -1.21 6.85 12.90", "Cl 3.35 1.60 11.74"], "others": ["Ta 2.25 4.13 17.31", "Ta 1.20 1.90 15.93", "Ta 5.28 7.59 11.39", "Ta 9.88 2.06 11.38", "Ta -0.56 4.96 11.32", "Ta 2.43 6.23 11.31", "Ta 7.51 3.65 11.22", "Ta 6.88 0.82 11.20", "Ta 7.89 6.43 11.20", "Ta 1.71 3.31 11.18", "Ta 4.97 4.72 11.10", "Ta 0.07 7.78 11.01", "Ta 0.02 0.02 9.16", "Ta 3.00 1.39 9.11", "Ta 8.45 1.39 9.00", "Ta 3.97 6.99 8.98", "Ta 0.97 5.58 8.97", "Ta 5.93 2.80 8.96", "Ta 0.43 2.79 8.94", "Ta 6.43 5.61 8.94", "Ta 8.92 4.23 8.93", "Ta 3.43 4.20 8.93", "Ta -1.48 6.99 8.90", "Ta 1.57 8.38 8.88"]}, "notes_on_the_results": {"doubts": ["In rev-vdW-DF2 the program warned of: density in vacuum."]}, "run_times": ["r²SCAN+rVV10 relaxation of the starting surface in our DFT code, with other functionals' single points (60 atoms): 2,063 s on 32 vCPUs (Intel Xeon).", "r²SCAN+rVV10 relaxations of a gas in our DFT code, with other functionals' single points, 6 runs (1 to 6 atoms): 29 to 640 s each on 8 vCPUs (AMD EPYC).", "relaxations with the treatment undone, on the learned potential PET-MAD-S (1.6): 13 s on 32 vCPUs (AMD EPYC 9755).", "r²SCAN+rVV10 relaxations of the surfaces that products leave behind, in our DFT code, with other functionals' single points, 3 runs (59 to 74 atoms): 840 to 8,763 s each on 32 vCPUs (AMD EPYC 9755, Intel Xeon, Intel Xeon Platinum 8375C).", "basin hopping on the learned potentials PET-MAD-XS and PET-MAD-S (1.6), 3 runs (78 atoms): 946 to 2,040 s each on 16 vCPUs (AMD EPYC, Intel Xeon).", "random changes to structures, with no calculation, 3 runs: 5 to 8 s each on 4 vCPUs (AMD EPYC).", "relaxations with a learned potential, and not DFT, 3 runs (78 atoms): 19 to 24 s each on one shared H100.", "r²SCAN+rVV10 relaxations of a coverage's candidates in our DFT code, with other functionals' single points, 3 runs (78 atoms): 5,632 to 11,718 s each on 32 vCPUs (AMD EPYC, AMD EPYC 9755, Intel Xeon).", "r²SCAN+rVV10 relaxations of a coverage's candidates in our DFT code, with other functionals' single points (78 atoms): 18,893 s on 60 vCPUs (Intel Xeon)."]}